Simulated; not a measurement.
{"formula": "Sc4Cu2ZnGa", "space_group": "R-3m", "property": "electric field gradients and quadrupole couplings", "method": {"name": "r²SCAN", "program": "dft", "known_error": "In our tests on 74 crystals, 83 quadrupole couplings of various elements lay typically 10% from the measured ones, and within 25% four times in five, though small ones can be far off."}, "notes": ["The gradients are for atoms at rest. Vzz is the tensor's principal value of largest size. A coupling is the size of eQVzz/h, for the isotope's tabulated quadrupole moment Q (Stone, IAEA, INDC(NDS)-0833, 2021). A site's number counts its element's sites in the structure's order."], "caution": "Some of these results are doubtful; see the notes after them.", "values": {"sites": {"Sc1": {"Vzz_1e21_V_per_m2": -0.13, "asymmetry": 0.0, "isotope": "45Sc", "quadrupole_coupling_size_MHz": 0.665, "highest_NQR_line_MHz": 0.143}, "Sc2": {"Vzz_1e21_V_per_m2": 0.14, "asymmetry": 0.0, "isotope": "45Sc", "quadrupole_coupling_size_MHz": 0.721, "highest_NQR_line_MHz": 0.154}, "Cu": {"Vzz_1e21_V_per_m2": 0.17, "asymmetry": 0.0, "Vzz_axis": "along c (towards a neighbouring Sc)", "isotope": "63Cu", "quadrupole_coupling_size_MHz": 0.895, "highest_NQR_line_MHz": 0.447}, "Zn": {"Vzz_1e21_V_per_m2": -0.06, "asymmetry": 0.0, "isotope": "67Zn", "quadrupole_coupling_size_MHz": 0.179, "highest_NQR_line_MHz": 0.054}, "Ga": {"Vzz_1e21_V_per_m2": -0.05, "asymmetry": 0.0, "isotope": "69Ga", "quadrupole_coupling_size_MHz": 0.2, "highest_NQR_line_MHz": 0.1}}}, "structure": {"cell": {"a": 4.653, "c": 22.825}, "sites": [["Sc", "6c", 0, 0, 0.1245], ["Sc", "6c", 0, 0, 0.3745], ["Cu", "6c", 0, 0, 0.2518], ["Zn", "3a", 0, 0, 0], ["Ga", "3b", 0, 0, 0.5]], "relaxed_in": "r²SCAN", "starting_structure": "a calculated one from the Alexandria database"}, "ground_state": {"method": "r²SCAN", "program": "dft", "energy_above_hull_meV_per_atom": 10, "magnetic_order": "none"}, "notes_on_the_results": {"notes": ["By Löwdin's projections, Cu's d orbitals hold 9.69 electrons, and dxy + dx²−y² − (dxz + dyz)/2 − dz² is 0.00, with z along the axis of Vzz. These counts move charge from anions to cations, so they compare only between sites with like neighbours, and to about 0.03 electron. A positive imbalance makes Vzz more positive, but uneven p orbitals, which aren't counted, often outweigh it.", "At Sc1, Sc2, Zn and Ga, a coarser mesh of k-points may change the gradient by up to a quarter, or by 0.04 × 10²¹ V/m² where it is small."]}, "run_times": {"this_property": ["r²SCAN single point with electric field gradients (8 atoms, 2,916 k-points): 14 s on 16 vCPUs (AMD EPYC).", "r²SCAN single point with electric field gradients (8 atoms, 1,372 k-points): 33 s on 4 vCPUs (AMD EPYC).", "r²SCAN single point (8 atoms, 784 k-points): 29 s on 4 vCPUs (AMD EPYC).", "Together these used 7.9 vCPU-minutes."]}}